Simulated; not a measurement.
{"formula": "ZrFe2Si2", "space_group": "I4/mmm", "property": "relaxed structure and formation energy", "method": {"name": "r²SCAN", "program": "dft", "known_error": "On magnetic metals in our tests, it missed measured formation enthalpies by 0.08 eV per atom and volumes by 2% on average. Its competing phases and elements may have used one too. Put on one zero, their energies agreed within 0.13 meV per atom in nine of ten, but about one magnetic run in fifty ended in another state."}, "notes": ["A learned potential took the relaxation's first steps, and DFT finished it. No distortion of lower symmetry was looked for, except any that an order of spins or orbitals brings, so the crystal may be unstable against one.", "The hull is built from a list of measured and predicted phases of these elements, in the same method. Most of those were relaxed by a learned potential and then loosely by DFT, which in a few left the potential's cell as it was.", "In our tests the cohesive energies of 22 transition metals missed by 0.4 eV per atom on average, and a compound carries its elements' errors in proportion.", "The states at the Fermi level are averaged over about 0.1 eV.", "The formation energy is relative to ω-Zr (lower in r²SCAN than its usual form), ferromagnetic bcc Fe and diamond Si.", "r²SCAN puts the magnetic metals Cr, Fe and Co too low in energy beside many of their compounds, so one that has been made can seem unstable, most of all where that element is among its competing phases. In our tests, the formation energies of CoSb, Co₂P, Zr₂Co, HfCo₂, FeGe, FeSi and Cr₃Si lay about 0.1 to 0.2 eV per atom above measured ones, but those of Pt's alloys with Cr or Fe (CrPt₃, FePt, FePt₃ and Fe₃Pt) lay about as far below.", "r²SCAN can give a metal moments that are too large, or that the real one lacks, and can choose the wrong order."], "caution": "Some of these results are doubtful; see the notes after them.", "structure": {"cell": {"a": 3.676, "c": 10.563}, "sites": [["Zr", "2a", 0, 0, 0], ["Fe", "4d", 0, 0.5, 0.25], ["Si", "4e", 0, 0, 0.3912]], "relaxed_in": "r²SCAN", "before_relaxation": {"source": "a calculated one from the Materials Project", "space_group": "I4/mmm", "cell": {"a": 3.844, "c": 9.169}, "sites": [["Zr", "2a", 0, 0, 0], ["Fe", "4d", 0, 0.5, 0.25], ["Si", "4e", 0, 0, 0.3697]]}}, "values": {"formation_energy_eV_per_atom": -0.563, "energy_above_hull_meV_per_atom": 0, "cohesive_energy_eV_per_atom": 5.43, "band_gap_eV": 0.0, "states_at_fermi_level_per_eV_per_atom": 0.26, "unenhanced_sommerfeld_coefficient_mJ_per_K2_per_mol_of_atoms": 0.61, "density_g_per_cm3": 6.03, "volume_Å3_per_atom": 14.27, "magnetic_order": "antiferromagnetic", "kind_of_order_is_decided_in_this_method": true, "net_moment_μB_per_formula_unit": 0.0, "dimensions_of_bonding": 3, "is_polar": false, "nearest_neighbours_Å": {"Si–Si": 2.3, "Fe–Si": 2.37, "Zr–Si": 2.84}, "neighbours": {"Zr": "8 Si at 2.84 Å, 8 Fe at 3.22 Å and 4 Zr at 3.68 Å", "Fe": "4 Si at 2.37 Å, 4 Fe at 2.60 Å and 4 Zr at 3.22 Å", "Si": "1 Si at 2.30 Å, 4 Fe at 2.37 Å and 4 Zr at 2.84 Å"}, "lowest_mixture_of_other_formulas": [{"formula": "Zr4Fe4Si7", "space_group": "I4/mmm", "share_of_atoms": 0.667, "formation_energy_eV_per_atom": -0.67, "structure_is_from": "the Materials Project"}, {"formula": "Fe3Si", "space_group": "Pm-3n", "share_of_atoms": 0.267, "formation_energy_eV_per_atom": -0.217, "structure_is_from": "our own calculations"}, {"formula": "ZrFeSi", "space_group": "Pnma", "share_of_atoms": 0.067, "formation_energy_eV_per_atom": -0.705, "structure_is_from": "the Materials Project"}], "energy_above_that_mixture_meV_per_atom": -11}, "notes_on_the_results": {"notes": ["The crystal's relaxation moved far from the starting structure.", "The Fe₃Si in the mixture lies 15 meV per atom below a measured form, which is in space group Fm-3m (COD 9015475).", "Another structure of this formula, one built by analogy in space group Pbcm, lies 18 meV per atom above the crystal.", "Its electrons could fill whole bands, but these overlap the next by at least 1.10 eV."]}, "run_times": {"relaxation_and_ground_state": ["r²SCAN single point, 27 runs: from 4 s (5 atoms, 600 k-points, light settings) to 37 s (10 atoms, 300 k-points, spin-polarised, light settings) on 4 vCPUs, summing to 5.0 min.", "r²SCAN single point, 5 runs (10 atoms, spin-polarised): from 7 s (400 k-points, light settings) to 14 s (640 k-points) on 16 vCPUs (AMD EPYC), summing to 53 s.", "r²SCAN relaxation, 5 runs (5 atoms): from 8 s (576 k-points, 5 steps) to 19 s (576 k-points, spin-polarised, 6 steps) on 4 vCPUs, summing to 68 s.", "r²SCAN relaxation, 4 runs (spin-polarised): from 7 s (5 atoms, 1,200 k-points, 5 steps) to 19 s (10 atoms, 240 k-points, 7 steps) on 16 vCPUs (AMD EPYC), summing to 48 s.", "r²SCAN single point with band energies (10 atoms, 588 k-points, bands at 164 k-points, spin-polarised): 17 s on 16 vCPUs (AMD EPYC).", "Together these used 56 vCPU-minutes."]}}